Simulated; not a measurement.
{"formula": "CaMnPH", "space_group": "P4/nmm", "property": "magnetic ordering temperature, exchange couplings and magnons", "method": {"name": "r²SCAN linear response, with a classical Monte Carlo", "program": "The DFT code and UppASD 6.0.2", "known_error": "On insulators it came within a fifth of the measured ordering temperature for 10 of 16 in our first test, but within a quarter for only 3 of 11 in a second, where it gave 0.5 to 5 times the measured one."}, "notes": ["These values belong to the calculated collinear order, which may well not be the real one, and another order would have others.", "The spins are turned slightly, with all the electrons free to relax, and the energy is mapped on E = −Σ J e·e over pairs of unit vectors, so a positive J favours parallel spins.", "The response is on a k-mesh of 216 points, with 92 empty bands and a smearing of 0.05 eV.", "The model leaves out anisotropy, which can hold a collinear order against a small gain.", "The Curie–Weiss temperature is much rougher than an ordering temperature, and can have the wrong sign where couplings compete.", "A coupling's neighbours are the number of such pairs that an atom of its first site has, on average.", "With the same couplings, quantum spins S would have mean-field and Curie–Weiss temperatures (S + 1)/S times as large as these classical ones.", "For Cr, Mn, Fe and Ni, r²SCAN's couplings are about 1.1 to 1.7 times too strong (judging by Alaei et al., arXiv:2504.15764). Classical spins order too low, which partly hides that in the temperature.", "The remaining notes are on the crystal's structure and ground state.", "r²SCAN can choose the wrong magnetic order, or give one to a crystal that really has none."], "caution": "Some of these results are doubtful; see the notes after them.", "structure": {"origin_choice": 2, "cell": {"a": 3.91, "c": 8.259}, "sites": [["Ca", "2c", 0.25, 0.25, 0.3529], ["Mn", "2a", 0.75, 0.25, 0], ["P", "2c", 0.25, 0.25, 0.8276], ["H", "2b", 0.75, 0.25, 0.5]], "relaxed_in": "r²SCAN", "starting_structure": "a calculated one, made by putting other elements into a structure from the Materials Project or the Crystallography Open Database and relaxing it with the learned potential PET-OMat"}, "values": {"neel_temperature_K": null, "mean_field_temperature_K": null, "curie_weiss_temperature_K": -3590, "model_keeps_the_order": false, "magnon_bandwidth_meV": null, "mean_spins_with_what_they_induce_μB": {"Mn": 4.15}, "chief_couplings": [{"pair": "Mn–Mn", "distance_Å": 2.76, "neighbours": 4, "spins": "opposed", "J_meV": -144.1}, {"pair": "Mn–Mn", "distance_Å": 3.91, "neighbours": 4, "spins": "parallel", "J_meV": -88.2}, {"pair": "Mn–Mn", "distance_Å": 5.53, "neighbours": 4, "spins": "parallel", "J_meV": 9.1}, {"pair": "Mn–Mn", "distance_Å": 6.18, "neighbours": 8, "spins": "opposed", "J_meV": -3.1}, {"pair": "Mn–Mn", "distance_Å": 8.71, "neighbours": 8, "spins": "opposed", "J_meV": -1.8}]}, "ground_state": {"method": "r²SCAN", "program": "dft", "energy_above_hull_meV_per_atom": 0, "magnetic_order": "antiferromagnetic"}, "notes_on_the_results": {"notes": ["In this calculation it is an insulator.", "All of one atom's couplings add up to: Mn +284 meV. In such a sum each counts as positive where it favours this order. The model fades them out between 7 and 14 Å, and each sum is of the faded ones, though the chief couplings are given whole. In the model, parallel spins lie 606 meV per spin above this order, with the structure held.", "Cooled in UppASD, the model ends in a spiral or canted state, 61 meV per spin below this order. That gain is 29.9% of the cooled state's energy. In that state the Mn–Mn pairs at 2.76 Å that are opposed in this order have a mean cosine of 0.00, and the Mn–Mn pairs at 3.91 Å that are parallel in this order have a mean cosine of −1.00.", "In a classical Monte Carlo (UppASD) the cooled state orders at 675 K, against 1580 K in mean field. Since that state isn't the collinear order that was calculated, neither of its temperatures is given as a value. Couplings from small turns may not hold so far from the calculated order, so they suggest only that turning some spins would lower it. In one direction its order has next to no stiffness, since its layers or chains are hardly coupled or since couplings cancel, and a lone layer or chain of such spins never quite orders. So the Monte Carlo's figure is only an estimate: the temperature at which the order spreads across the finite sample that was simulated, or across one of its layers. Whether and where the real crystal orders would depend on its anisotropy and on quantum fluctuations, which are left out.", "The remaining notes are on the crystal's structure and ground state.", "Without a U, the gap in r²SCAN of a compound with moments on an open d shell can be several times too narrow."]}, "run_times": {"this_property": ["r²SCAN single point (8 atoms, 128 k-points, spin-polarised, light settings): 14 s on 4 vCPUs (Intel Xeon).", "r²SCAN single point with exchange couplings (8 atoms, 216 k-points, spin-polarised): 4.7 min on 4 vCPUs (Intel Xeon).", "UppASD, classical Heisenberg Monte Carlo temperature scan with the model's ground state (2 spins and 178 couplings per cell, supercells of some thousands of spins): 49 s on 16 vCPUs (AMD EPYC).", "Together these used 33 vCPU-minutes."]}}